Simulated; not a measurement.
{"formula": "InGaSn3", "space_group": "P2_1/m", "property": "Bader charges", "method": {"name": "r²SCAN, with Bader's analysis of the density", "program": "our DFT code", "known_error": "In our tests on over 100 crystals, our DFT code's and VASP's mean charges of an element differed by 0.01 e in the median, and by about 0.3 e at most, in perchlorates, where our DFT code's match a calculation with all the electrons."}, "notes": ["Sites are numbered by element in the order of the structure's list, and are given only where an element's atoms differ by 0.05 e or more.", "A Bader charge is not an oxidation state: in a salt it's usually smaller, and in an alloy it also counts how the atoms share the space.", "Our own script averages the atoms' charges, and gives any maximum of the density on a bond between two like atoms of a non-metal or metalloid to those atoms.", "Electrons between the atoms, as in an electride, count as an atom's unless the density has a maximum there.", "The values leave out spin–orbit coupling.", "The remaining notes are on the crystal's structure and ground state.", "r²SCAN puts grey tin, the reference for Sn, about 0.1 eV per atom too far below white tin, the metal (against the real difference in Mehl et al., arXiv:2010.07168). So a metal's formation energy can be about 0.1 eV too high for each Sn atom, as our fit to measured intermetallics also finds, with a wide scatter. That changes its energy above the hull only where elemental Sn is a competing phase."], "caution": "The crystal's structure or ground state is in some doubt; see the notes after the results.", "structure": {"cell": {"a": 6.686, "b": 4.199, "c": 9.621, "beta": 96.64}, "sites": [["In", "2e", 0.0963, 0.25, 0.3729], ["Ga", "2e", 0.3426, 0.25, 0.0918], ["Sn", "2e", 0.3884, 0.25, 0.7983], ["Sn", "2e", 0.6427, 0.25, 0.436], ["Sn", "2e", 0.9555, 0.25, 0.8757]], "relaxed_in": "r²SCAN", "starting_structure": "a calculated one from the Alexandria database"}, "values": {"mean_charges_e": {"In": 0.19, "Ga": -0.02, "Sn": -0.06}, "charges_of_unlike_sites_e": {"Sn1": -0.02, "Sn2": -0.09, "Sn3": -0.07}, "mean_basin_volumes_Å3": {"In": 27.1, "Ga": 21.0, "Sn": 28.7}}, "ground_state": {"method": "r²SCAN", "program": "our DFT code", "energy_above_hull_meV_per_atom": 136, "magnetic_order": "none"}, "notes_on_the_results": {"notes": ["The remaining notes are on the crystal's structure and ground state.", "The crystal's relaxation moved far from the starting structure."]}, "run_times": {"this_property": ["Our DFT code, r²SCAN single point with Bader charges (10 atoms, 336 k-points): 15 s on 16 vCPUs (AMD EPYC)."]}}